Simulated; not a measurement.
{"material": "amorphous In₄₆Ga₃₇Sn₁₇ oxide", "nominal_atomic_percent": {"Ga": 14.31, "In": 17.79, "O": 61.32, "Sn": 6.58}, "how_its_cells_were_made": "The learned potential PET-MAD-S 1.6 cooled 6 melts of about 100 atoms (starting temperature 3100 to 3400 K) at 68 to 75 K/ps, with its pressure corrected to DFT's, to 45% of their starting temperature, and then to 300 K in a few ps. VASP, in r²SCAN+rVV10 without spin, then relaxed each glass's atoms and volume at 0 K. Springs kept the hot anions from pairing. So fast a quench leaves more disorder than a real glass has, and the composition may really crystallise or unmix.", "cell": "Number 5 of 6. One cell's values scatter about the glass's.", "atoms_in_the_cell": {"Ga": 14, "In": 18, "O": 62, "Sn": 7}, "structure": {"method": "A learned potential's quench, last relaxed in r²SCAN+rVV10 by our DFT code.", "cubic_cell_side_angstrom": 10.833, "positions_angstrom": {"Ga": [[9.31, 5.59, 3.26], [9.71, 7.46, 5.55], [6.87, 1.16, 0.5], [7.8, 8.96, 7.5], [10.44, 4.58, 7.18], [8.85, 10.28, 10.03], [1.69, 1.24, 3.05], [0.42, 1.41, 8.92], [10.58, 3.93, 10.35], [4.09, 10.05, 5.2], [2.56, 1.98, 6.46], [2.34, 5.18, 8.69], [2.9, 9.3, 2.39], [0.76, 9.24, 4.38]], "In": [[5.84, 9.62, 2.75], [2.64, 0.96, 10.7], [8.13, 2.28, 8.37], [5.12, 3.29, 8.73], [5.11, 1.93, 2.9], [9.36, 10.02, 2.53], [10.35, 1.53, 5.52], [2.53, 8.52, 10.14], [10.56, 7.3, 9.36], [6.99, 4.26, 0.62], [7.84, 5.7, 8.41], [2.29, 6.8, 6.22], [0.76, 6.94, 2.1], [5.07, 7.16, 8.85], [6.64, 7.46, 5.3], [6.82, 0.96, 5.8], [2.95, 3.95, 0.72], [1.78, 9.76, 7.27]], "O": [[9.54, 0.99, 9.31], [3.67, 6.11, 7.7], [0.84, 7.85, 0.28], [6.89, 2.64, 10.09], [3.08, 8.74, 6.03], [2.72, 9.97, 0.74], [0.67, 10.59, 5.68], [3.79, 3.31, 3.63], [2.87, 1.98, 1.68], [1.89, 5.1, 1.98], [0.61, 10.58, 2.85], [1.48, 7.96, 8.39], [4.35, 1.37, 9.65], [10.05, 8.41, 3.73], [5.48, 0.39, 1.49], [9.63, 6.31, 7.31], [4.41, 8.2, 2.05], [0.35, 2.7, 2.73], [5.56, 0.37, 4.32], [6.99, 10.71, 9.89], [9.22, 3.74, 0.76], [0.88, 2.07, 7.28], [8.44, 6.2, 4.82], [6.91, 2.55, 1.91], [1.36, 4.99, 7.11], [8.64, 1.15, 6.67], [0.59, 7.93, 5.86], [9.66, 3.79, 8.71], [4.85, 4.62, 1.22], [9.71, 3.64, 5.76], [8.67, 0.76, 1.13], [8.33, 8.68, 5.79], [6.06, 5.15, 9.48], [3.16, 10.7, 3.61], [2.89, 5.35, 4.82], [6.24, 2.9, 4.91], [3.26, 3.83, 9.54], [6.26, 7.76, 10.66], [6.35, 10.01, 7.07], [0.94, 2.45, 10.39], [9.16, 9.01, 8.67], [9.29, 9.11, 0.51], [7.61, 8.72, 2.49], [6.09, 1.69, 7.7], [5.26, 8.68, 4.55], [3.85, 3.27, 6.84], [0.84, 5.35, 9.86], [6.93, 6.06, 1.74], [3.52, 0.4, 6.65], [1.67, 2.29, 4.78], [1.55, 10.79, 9.12], [1.92, 8.13, 3.35], [9.58, 6.5, 1.76], [7.33, 4.05, 7.25], [4.23, 9.17, 8.92], [6.74, 7.34, 7.53], [6.01, 5.48, 5.17], [3.63, 6.72, 10.45], [0.2, 5.6, 3.94], [8.79, 6.42, 10.09], [9.03, 1.05, 3.84], [8.46, 3.99, 3.4]], "Sn": [[1.59, 4.15, 3.74], [9.13, 2.4, 2.31], [5.05, 6.62, 1.04], [5.32, 10.82, 8.61], [7.75, 4.21, 5.3], [4.52, 4.21, 5.22], [8.07, 7.53, 0.83]]}}, "density": {"method": "The volume that VASP's r²SCAN+rVV10 gave after the learned potential's quench.", "known_error": "It was 4% from the measured density (root mean square) in 45 oxide glasses and dense films.", "g_per_cm3": 6.36}, "thermal_conductivity": {"method": "Calculated by the harmonic theory of Allen and Feldman, in r²SCAN+rVV10 without spin, by our plane-wave PAW DFT code. That relaxed the cell's atoms again at its volume, to 0.003 eV/Å, and found its force constants by perturbation theory, at 500 eV and Γ. They were interpolated to 4×4×4 wavevectors, with the long-ranged forces of the Born charges. A mode's diffusivity sums its couplings to the others by the heat flux, and we gave that sum's delta function a Gaussian's standard deviation of 1 meV, which is four spacings of the lower half of the modes. The modes have Bose–Einstein statistics, and the structure is frozen at every temperature. Anharmonicity, the long free paths of sound waves, any electrons' heat and a film's interfaces are left out.", "known_error": "It usually reads low, and it failed its check on films. For about 55 bulk oxide glasses at room temperature, it gave a median 0.8 of the measured value, and 0.65 to 1.1 for eight in ten. About a quarter of those were measured as diffusivities, which we multiplied by our own heat capacities. For 19 oxide and nitride films the median was 0.8 too, but that range was 0.5 to 1.6, and it predicted the changes between one laboratory's films no better than assuming none. In–Zn and In–Ga–Zn oxides read 0.45 to 0.75, and no oxide of Hf or Zr could be checked. Other temperatures are nearly unchecked, and the cold values can be much lower still, as Si₃N₄'s was at 100 K.", "at_300_k_w_per_m_k": 0.79, "along_x_y_and_z_at_300_k_w_per_m_k": [0.787, 0.834, 0.748], "by_temperature_w_per_m_k": {"100 K": 0.443, "150 K": 0.581, "200 K": 0.676, "250 K": 0.743, "300 K": 0.79, "400 K": 0.847, "500 K": 0.879, "600 K": 0.897}}, "dielectric_response": {"method": "Perturbation theory in r²SCAN+rVV10 by our DFT code, on a shifted 2×2×2 mesh, with the ions' part from the harmonic modes at Γ. One soft mode can dominate that part in a cell.", "known_error": "These weren't themselves checked against measurements. In 356 oxide cells both constants were a median 2% above those of a method in VASP, whose static constant erred by about 25% against measured oxides. That one was 1.6 to 1.8 times too high for five of nine films with much La or Zr, and only 0.4 to 0.6 of the four highest measured constants, those of Nb₂O₅, SrTa₂O₆, LaLuO₃ and a bismuth borate.", "electronic_dielectric_constant": 4.19, "static_dielectric_constant": 15.2, "mean_born_charges_e": {"Ga": 2.98, "In": 3.3, "O": -2.08, "Sn": 3.97}}, "run_times": ["r²SCAN+rVV10 relaxation, perturbation theory with a field and Allen–Feldman sums in our DFT code (101 atoms): 763 s on 16 vCPUs (AMD EPYC)."]}